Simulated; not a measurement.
{"series": "A molecule breaks one of a surface atom's bonds (the etchant: HF; the surface: Si₀.₅Ge₀.₅(100)-(2×1), with one H on each dimer atom; the site: 2; the bond: to *Ge (a back bond); the atom's end groups: F; the atom's bonds to the solid: 3)", "what_changes": "the proton's relay", "about": "These values are gathered from the members' own records, and the series may have further members that aren't given here. A pair of members is compared in the methods that have both. The methods disagree on it if two put it in opposite orders, each by more than any stated margin, and it's otherwise too close to tell if one is within that margin. Signs are counted likewise. A percentage is null where the mean size is within the margin. Agreement between methods doesn't show that they're right.", "quantities": [{"quantity": "the adsorption energy, in eV", "methods_and_checks": ["Plane-wave PAW DFT on slabs in VASP 6.6.1, with no zero-point terms. A learned potential proposed the structures, r²SCAN+rVV10 converged them, and any other method is a single point on those. Where 17 saddles from the same search were set against experiments, mostly for small molecules on silicon and metals, r²SCAN+rVV10's energy from the gas was off by 0.38 eV on average (70% of their mean size), and too low in 16. Against seven measured activation energies of eliminations from silanes, halodisilanes and germanes in the gas, r²SCAN+rVV10 with zero-point terms was off by 0.18 eV on average (8%), and missed our mark on the changes between like reactions (0.28 eV off, or about 100% of their mean size). On those molecules ωB97M-V (7%) and CCSD(T) (5%) met our marks. The highest step of one atom's removal didn't predict the measured activation energies of eight whole etches of Si and SiO₂, and missed our mark. Three of those, all by halogens or their atoms, had a stage for which no path to a stable product was found, and the other five were off by 0.8 eV on average (about 80%). These checks, and any counts of repeated searches, are from calculations in our DFT code, another code. The quickest 26 of 28 steps that were searched afresh in both codes had the same sort of outcome, though in one a search found only a part of the path. Their r²SCAN+rVV10 barriers and other energies differed by a mean 0.018 eV (under 2%), and by at most 0.05 eV but for two reaction energies (0.13 and 0.28 eV), whose searches probably found different products. The other 2 weren't compared. RPBE has no dispersion term, so can put a state that dispersion binds, as it does a large adsorbed molecule, far too high. The methods' agreement is therefore also counted without it. A value “on a cluster” is a hybrid's on the slab, corrected to the named method on a cluster that is cut from it, and so isn't independent of that hybrid's."], "members": [{"member": "H₂O", "note": "Its own record lists a doubt. Its path starts with one bond already parted, for which no saddle was located.", "r²SCAN+rVV10": -0.92, "HSE06-D3(BJ)": -0.82, "rev-vdW-DF2": -0.84, "RPBE": -0.26, "ωB97M-V on a cluster": -0.8}, {"member": "none", "note": "Its own record lists a doubt.", "r²SCAN+rVV10": -0.39, "HSE06-D3(BJ)": -0.33, "rev-vdW-DF2": -0.35, "RPBE": -0.07, "ωB97M-V on a cluster": -0.34}], "agreement": {"margin": 0.03, "all methods but RPBE and ωB97M-V on a cluster": {"on_each_member's_sign": {"agree": 2, "disagree": 0}, "on_each_pair's_order": {"agree": 1, "disagree": 0}}, "all methods": {"on_each_member's_sign": {"agree": 2, "disagree": 0}, "on_each_pair's_order": {"agree": 1, "disagree": 0}}, "HSE06-D3(BJ) against r²SCAN+rVV10": {"on_each_member's_sign": {"agree": 2, "disagree": 0}, "on_each_pair's_order": {"agree": 1, "disagree": 0}, "mean_difference": 0.08, "mean_absolute_difference_as_percent_of_the_mean_size": 12.2, "mean_absolute_difference_in_changes_between_members_as_percent_of_their_mean_size": 7.5}, "rev-vdW-DF2 against r²SCAN+rVV10": {"on_each_member's_sign": {"agree": 2, "disagree": 0}, "on_each_pair's_order": {"agree": 1, "disagree": 0}, "mean_difference": 0.06, "mean_absolute_difference_as_percent_of_the_mean_size": 9.2, "mean_absolute_difference_in_changes_between_members_as_percent_of_their_mean_size": 7.5}, "RPBE against r²SCAN+rVV10": {"on_each_member's_sign": {"agree": 2, "disagree": 0}, "on_each_pair's_order": {"agree": 1, "disagree": 0}, "mean_difference": 0.49, "mean_absolute_difference_as_percent_of_the_mean_size": 74.8, "mean_absolute_difference_in_changes_between_members_as_percent_of_their_mean_size": 64.2}, "ωB97M-V on a cluster against r²SCAN+rVV10": {"on_each_member's_sign": {"agree": 2, "disagree": 0}, "on_each_pair's_order": {"agree": 1, "disagree": 0}, "mean_difference": 0.085, "mean_absolute_difference_as_percent_of_the_mean_size": 13.0, "mean_absolute_difference_in_changes_between_members_as_percent_of_their_mean_size": 13.2}}}, {"quantity": "the reaction energy, in eV", "methods_and_checks": ["Plane-wave PAW DFT on slabs in VASP 6.6.1, with no zero-point terms. A learned potential proposed the structures, r²SCAN+rVV10 converged them, and any other method is a single point on those. Where 17 saddles from the same search were set against experiments, mostly for small molecules on silicon and metals, r²SCAN+rVV10's energy from the gas was off by 0.38 eV on average (70% of their mean size), and too low in 16. Against seven measured activation energies of eliminations from silanes, halodisilanes and germanes in the gas, r²SCAN+rVV10 with zero-point terms was off by 0.18 eV on average (8%), and missed our mark on the changes between like reactions (0.28 eV off, or about 100% of their mean size). On those molecules ωB97M-V (7%) and CCSD(T) (5%) met our marks. The highest step of one atom's removal didn't predict the measured activation energies of eight whole etches of Si and SiO₂, and missed our mark. Three of those, all by halogens or their atoms, had a stage for which no path to a stable product was found, and the other five were off by 0.8 eV on average (about 80%). These checks, and any counts of repeated searches, are from calculations in our DFT code, another code. The quickest 26 of 28 steps that were searched afresh in both codes had the same sort of outcome, though in one a search found only a part of the path. Their r²SCAN+rVV10 barriers and other energies differed by a mean 0.018 eV (under 2%), and by at most 0.05 eV but for two reaction energies (0.13 and 0.28 eV), whose searches probably found different products. The other 2 weren't compared. RPBE has no dispersion term, so can put a state that dispersion binds, as it does a large adsorbed molecule, far too high. The methods' agreement is therefore also counted without it. A value “on a cluster” is a hybrid's on the slab, corrected to the named method on a cluster that is cut from it, and so isn't independent of that hybrid's. A relay comes back unchanged, so it can't change this energy. Any differences here only show which forms of the surface and the product each case's search found."], "members": [{"member": "H₂O", "note": "Its own record lists a doubt.", "r²SCAN+rVV10": -0.71, "HSE06-D3(BJ)": -0.5, "rev-vdW-DF2": -0.54, "RPBE": -0.17, "ωB97M-V on a cluster": -0.67}, {"member": "none", "note": "Its own record lists a doubt.", "r²SCAN+rVV10": -0.71, "HSE06-D3(BJ)": -0.5, "rev-vdW-DF2": -0.54, "RPBE": -0.17, "ωB97M-V on a cluster": -0.67}], "agreement": {"margin": 0.03, "all methods but RPBE and ωB97M-V on a cluster": {"on_each_member's_sign": {"agree": 2, "disagree": 0}, "on_each_pair's_order": {"agree": 0, "disagree": 0, "too_close_to_tell": 1}}, "all methods": {"on_each_member's_sign": {"agree": 2, "disagree": 0}, "on_each_pair's_order": {"agree": 0, "disagree": 0, "too_close_to_tell": 1}}, "HSE06-D3(BJ) against r²SCAN+rVV10": {"on_each_member's_sign": {"agree": 2, "disagree": 0}, "on_each_pair's_order": {"agree": 0, "disagree": 0, "too_close_to_tell": 1}, "mean_difference": 0.21, "mean_absolute_difference_as_percent_of_the_mean_size": 29.6, "mean_absolute_difference_in_changes_between_members_as_percent_of_their_mean_size": null}, "rev-vdW-DF2 against r²SCAN+rVV10": {"on_each_member's_sign": {"agree": 2, "disagree": 0}, "on_each_pair's_order": {"agree": 0, "disagree": 0, "too_close_to_tell": 1}, "mean_difference": 0.17, "mean_absolute_difference_as_percent_of_the_mean_size": 23.9, "mean_absolute_difference_in_changes_between_members_as_percent_of_their_mean_size": null}, "RPBE against r²SCAN+rVV10": {"on_each_member's_sign": {"agree": 2, "disagree": 0}, "on_each_pair's_order": {"agree": 0, "disagree": 0, "too_close_to_tell": 1}, "mean_difference": 0.54, "mean_absolute_difference_as_percent_of_the_mean_size": 76.1, "mean_absolute_difference_in_changes_between_members_as_percent_of_their_mean_size": null}, "ωB97M-V on a cluster against r²SCAN+rVV10": {"on_each_member's_sign": {"agree": 2, "disagree": 0}, "on_each_pair's_order": {"agree": 0, "disagree": 0, "too_close_to_tell": 1}, "mean_difference": 0.04, "mean_absolute_difference_as_percent_of_the_mean_size": 5.6, "mean_absolute_difference_in_changes_between_members_as_percent_of_their_mean_size": null}}}]}